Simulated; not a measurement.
{"title": "The residual resistivity of Cr3Si (A15) with Cr on sites of Si, 6.2 for each 100 of all its sites, which is 25% of its Si sites", "composition, at.%": {"Cr": 81.2, "Si": 18.8}, "the perfect crystal": "Cr3Si (A15), Pm-3n (223)", "series": ["The residual resistivity of Cr3Si (A15) with Cr on sites of Si", "The residual resistivity of Cr3Si (A15) with defects, about 6 for each 100 of all the crystal's sites", "The residual resistivity of silicides with the other element on sites of Si, about 6 for each 100 of all the crystal's sites"], "method": "The Kubo–Greenwood formula, summed by our own script on the levels and velocities of plane-wave PAW DFT in VASP 6.6.1, in r²SCAN, PBEsol and LDA, all on structures that PBEsol relaxed at 400 eV on 2×2×2 k-points. Each method has one self-consistent run on each cell, on 8 other inequivalent k-points, at 400 eV, with a Gaussian smearing of 0.1 eV and the PBE PAW datasets Si and Cr_pv. These cells have no spin, since PBEsol, begun with parallel moments, had kept none over 0.15 μB by the end of its relaxation, though its iterations can lose weak ones. The perfect crystal was run without spin, though r²SCAN gives it moments in some of our other runs. A periodic cell conducts perfectly by itself, so each one's conductivity, as a mean over directions, was summed with an added scattering rate η of 0.1 to 0.5 eV (a Lorentzian's half width), and fitted to 1/(ρ + aη) + cη. The result is the cells' mean ρ, and the extrapolation is our own. The atoms are at rest, so it leaves out phonons, as well as grain boundaries, surfaces, spin–orbit coupling and localisation beyond the cell.", "structures found by": "Three supercells of different shapes each had 144 Cr and 48 Si sites. In each, 12 random Si atoms were replaced by Cr. Each cell was shaken and relaxed on the learned potential PET-MAD, and PBEsol then relaxed its atoms and its cell. The disorder is frozen in, and wasn't annealed. We didn't calculate whether the crystal would hold so much, or would hold it in this form, so a real film may instead have other defects, clusters or a second phase.", "our tests": "We compared about 680 of our results with about 3 defects for each 100 sites, in PBEsol, with the dilute limit by another method and program, which they needn't match exactly. In hosts with ample carriers, about 530 defects with no spin gave a median of 0.99 times that limit, with four fifths between 0.78 and 1.22 times, and all between 0.3 and 2.5. Another 70 weak scatterers, whose limit is under 5 µΩ·cm, gave 0.8 to 2.3 times, and 34 that were run with spin 0.2 to 1.9. In semimetals and other hosts with few carriers, 46 gave 0.1 to 3.3 times. That leaves out the cases that we call unresolved and ten whose guests lay in another place, and no larger amount was compared. The functionals share these errors, so their spread is no bound on them.", "lab check": "This method narrowly passed its lab check on crystals. r²SCAN (or PBEsol, for three with moments) was off by a factor of 1.32 on average, where our limit for passing is 1.35, against the measured residual resistivities of 21 crystals with 2 to 26% of vacancies or solutes. It gave 0.6 to 1.3 times the measured value, but 3.5 times for one nitride whose perfect crystal is unstable. It put in the right order all ten pairs that differ only in amount, and whose measured values differ by over 20%. None had interstitials or exchanged atoms, and none was of NiAl, TiN, Ru, Mo, Rh or Ir.", "doubts": ["These cells have no spin, though r²SCAN gives their host or guest moments in some of our other runs. So r²SCAN's value may not be for its own lowest state."], "results": {"r²SCAN": {"the residual resistivity, in µΩ·cm": 71.3, "the same from each cell alone, µΩ·cm": [73.8, 70.6, 69.4], "the same from η of 0.2 to 0.6 eV, µΩ·cm": 74.9, "the same for the perfect crystal, which should give zero, µΩ·cm": 3.8, "states at the Fermi level, per eV and atom": 0.75, "the perfect crystal's states there": 0.65}, "PBEsol": {"the residual resistivity, in µΩ·cm": 75.9, "the same from each cell alone, µΩ·cm": [78.6, 74.1, 75.0], "the same from η of 0.2 to 0.6 eV, µΩ·cm": 78.3, "the same for the perfect crystal, which should give zero, µΩ·cm": 4.7, "states at the Fermi level, per eV and atom": 0.8, "the perfect crystal's states there": 0.67}, "LDA": {"the residual resistivity, in µΩ·cm": 75.3, "the same from each cell alone, µΩ·cm": [77.8, 73.6, 74.4], "the same from η of 0.2 to 0.6 eV, µΩ·cm": 77.5, "the same for the perfect crystal, which should give zero, µΩ·cm": 4.8, "states at the Fermi level, per eV and atom": 0.81, "the perfect crystal's states there": 0.67}}, "the methods' range, as % of their mean": 6, "the resistivity over the number of defects for each 100 of all the sites, µΩ·cm": {"r²SCAN": 11, "PBEsol": 12, "LDA": 12}, "the relaxed cells, in PBEsol": {"density, g/cm³": 7.08, "the perfect crystal's density, g/cm³": 6.9, "swelling over the perfect crystal with as many sites, % by volume (unsure by 0.5 points or more)": 0.6, "the largest principal strain of any cell against the perfect crystal, at equal volumes, % (unsure by up to 2 points)": 0.0, "rms move of the atoms from their sites, Å": 0.01, "shortest and typical distance from an atom of the first element to the nearest of the second, Å": {"Si–Si": [3.85, 3.86], "Si–Cr": [2.48, 2.49], "Cr–Cr": [2.21, 2.23]}}, "the first cell": {"vectors, Å": [[0.001, -8.935, -8.935], [0.001, -8.933, 8.934], [-13.4, 0.001, 0.0]], "atoms, Å": [["Si", -6.7, -11.17, 2.23], ["Si", -8.93, -13.4, 0.0], ["Si", -6.7, -6.7, -2.24], ["Si", -8.93, -8.94, -4.47], ["Si", -6.7, -6.7, 2.24], ["Si", -8.92, -8.93, 0.01], ["Si", -6.7, -15.63, -2.23], ["Si", -6.7, -2.23, -2.23], ["Si", -6.7, -11.16, -6.7], ["Si", -8.93, -4.46, 0.01], ["Si", -6.7, -11.17, -2.24], ["Si", -8.93, -4.47, 4.46], ["Si", -8.93, -8.94, 8.93], ["Si", -2.23, -11.18, 2.24], ["Si", -4.46, -13.4, 0.0], ["Si", -2.23, -6.7, -2.24], ["Si", -4.47, -8.93, -4.46], ["Si", -2.22, -6.7, 2.24], ["Si", -2.23, -15.64, -2.23], ["Si", -4.47, -8.93, 4.46], ["Si", -2.23, -11.16, 6.7], ["Si", -4.47, -13.39, 4.47], ["Si", -4.47, -8.93, 8.92], ["Si", -11.17, -11.17, 2.23], ["Si", 0.0, -13.4, 0.0], ["Si", 0.0, -8.93, -4.47], ["Si", -11.16, -6.69, 2.24], ["Si", -11.17, -15.63, -2.23], ["Si", -13.4, -8.94, 4.46], ["Si", -11.17, -2.23, -2.23], ["Si", -13.4, -13.39, 4.47], ["Si", -11.17, -11.16, -6.7], ["Si", 0.0, -4.47, 0.0], ["Si", -13.39, -4.48, 4.46], ["Si", -11.17, -6.71, -6.71], ["Si", 0.0, -8.94, 8.92], ["Cr", -8.94, -11.17, 1.13], ["Cr", -8.94, -11.16, 3.36], ["Cr", -6.69, -10.05, 0.0], ["Cr", -6.69, -12.29, 0.01], ["Cr", -5.58, -13.41, 2.24], ["Cr", -7.82, -13.41, 2.23], ["Cr", -8.93, -6.7, -3.35], ["Cr", -8.93, -6.69, -1.13], ["Cr", -6.7, -5.58, -4.47], ["Cr", -6.7, -7.81, -4.47], ["Cr", -5.58, -8.94, -2.23], ["Cr", -7.82, -8.94, -2.22], ["Cr", -8.94, -6.7, 1.13], ["Cr", -8.94, -6.7, 3.35], ["Cr", -6.69, -5.59, 0.0], ["Cr", -6.69, -7.81, 0.0], ["Cr", -5.59, -8.94, 2.24], ["Cr", -7.81, -8.93, 2.23], ["Cr", -8.93, -6.71, 5.58], ["Cr", -8.93, -15.64, -1.12], ["Cr", -6.71, -5.59, 4.47], ["Cr", -6.7, -7.81, 4.47], ["Cr", -5.59, -8.93, 6.69], ["Cr", -7.82, -8.93, 6.7], ["Cr", -8.93, -8.92, 4.46], ["Cr", -8.93, -11.17, 5.57], ["Cr", -8.93, -2.23, -1.13], ["Cr", -6.7, -10.06, 4.46], ["Cr", -6.71, -12.28, 4.46], ["Cr", -5.59, -4.46, -2.24], ["Cr", -7.82, -4.47, -2.23], ["Cr", -8.93, -4.48, -4.46], ["Cr", -8.94, -2.23, 1.12], ["Cr", -8.95, -11.17, -5.58], ["Cr", -6.7, -1.12, 0.0], ["Cr", -6.7, -3.35, 0.0], ["Cr", -5.57, -4.46, 2.24], ["Cr", -7.8, -4.46, 2.23], ["Cr", -8.94, -11.17, -3.35], ["Cr", -8.93, -11.17, -1.12], ["Cr", -6.7, -10.05, -4.48], ["Cr", -6.71, -12.29, -4.47], ["Cr", -5.58, -13.4, -2.24], ["Cr", -7.81, -13.39, -2.24], ["Cr", -8.94, -15.64, 1.12], ["Cr", -8.95, -6.7, -5.58], ["Cr", -6.7, -14.52, 0.0], ["Cr", -6.7, -16.75, 0.0], ["Cr", -5.58, -8.92, -6.7], ["Cr", -7.82, -8.93, -6.71], ["Cr", -6.72, -6.7, -6.7], ["Cr", -4.46, -11.16, 1.11], ["Cr", -4.46, -11.15, 3.34], ["Cr", -2.23, -10.04, 0.01], ["Cr", -2.23, -12.28, 0.01], ["Cr", -1.11, -13.41, 2.24], ["Cr", -3.36, -13.41, 2.24], ["Cr", -4.47, -6.7, -3.35], ["Cr", -4.47, -6.69, -1.1], ["Cr", -2.23, -5.58, -4.47], ["Cr", -2.24, -7.83, -4.48], ["Cr", -1.11, -8.93, -2.22], ["Cr", -3.35, -8.93, -2.22], ["Cr", -4.47, -6.69, 1.12], ["Cr", -4.47, -6.7, 3.34], ["Cr", -2.23, -5.59, 0.0], ["Cr", -2.24, -7.83, 0.0], ["Cr", -1.12, -8.93, 2.23], ["Cr", -3.34, -8.93, 2.23], ["Cr", -4.47, -8.94, 0.0], ["Cr", -4.47, -6.7, 5.58], ["Cr", -4.47, -15.63, -1.11], ["Cr", -2.23, -5.57, 4.47], ["Cr", -2.23, -7.81, 4.48], ["Cr", -1.11, -8.93, 6.69], ["Cr", -3.35, -8.93, 6.69], ["Cr", -4.46, -11.16, 5.59], ["Cr", -4.46, -2.23, -1.12], ["Cr", -2.24, -10.05, 4.47], ["Cr", -2.23, -12.29, 4.46], ["Cr", -1.11, -4.46, -2.24], ["Cr", -3.35, -4.46, -2.23], ["Cr", -4.47, -2.25, 1.12], ["Cr", -4.46, -11.18, -5.58], ["Cr", -2.24, -1.11, 0.01], ["Cr", -2.23, -3.35, 0.0], ["Cr", -1.12, -4.47, 2.23], ["Cr", -3.36, -4.47, 2.23], ["Cr", -2.24, -2.24, 2.23], ["Cr", -4.46, -4.46, 0.0], ["Cr", -4.46, -11.16, -3.35], ["Cr", -4.47, -11.18, -1.12], ["Cr", -2.24, -10.06, -4.49], ["Cr", -2.23, -12.28, -4.47], ["Cr", -1.11, -13.4, -2.24], ["Cr", -3.35, -13.41, -2.24], ["Cr", -2.24, -11.16, -2.23], ["Cr", -4.46, -13.4, -4.46], ["Cr", -4.47, -15.63, 1.12], ["Cr", -4.47, -6.7, -5.6], ["Cr", -2.23, -14.52, 0.0], ["Cr", -2.23, -16.76, 0.0], ["Cr", -1.12, -8.93, -6.71], ["Cr", -3.35, -8.92, -6.71], ["Cr", -2.22, -15.63, 2.23], ["Cr", -13.39, -11.16, 1.1], ["Cr", -13.4, -11.16, 3.34], ["Cr", -11.16, -10.05, -0.01], ["Cr", -11.17, -12.28, 0.0], ["Cr", -10.04, -13.41, 2.23], ["Cr", -12.29, -13.41, 2.24], ["Cr", -0.01, -6.7, -3.35], ["Cr", -13.39, -6.69, -1.12], ["Cr", -11.17, -5.58, -4.46], ["Cr", -11.16, -7.82, -4.46], ["Cr", -10.06, -8.94, -2.23], ["Cr", -12.28, -8.94, -2.24], ["Cr", -11.17, -6.7, -2.24], ["Cr", -13.38, -6.71, 1.11], ["Cr", -13.39, -6.71, 3.34], ["Cr", -11.17, -5.59, 0.0], ["Cr", -11.16, -7.82, -0.01], ["Cr", -10.06, -8.93, 2.24], ["Cr", -12.28, -8.93, 2.24], ["Cr", -13.39, -8.93, 0.0], ["Cr", 0.0, -6.71, 5.58], ["Cr", 0.0, -15.64, -1.11], ["Cr", -11.16, -5.58, 4.47], ["Cr", -11.16, -7.82, 4.48], ["Cr", -10.05, -8.93, 6.7], ["Cr", -12.28, -8.93, 6.69], ["Cr", -0.01, -11.16, 5.59], ["Cr", -0.01, -2.23, -1.11], ["Cr", -11.16, -10.05, 4.47], ["Cr", -11.16, -12.29, 4.47], ["Cr", -10.05, -4.46, -2.23], ["Cr", -12.28, -4.46, -2.24], ["Cr", -13.39, -2.23, 1.12], ["Cr", -13.39, -11.17, -5.57], ["Cr", -11.17, -1.11, 0.0], ["Cr", -11.17, -3.35, 0.0], ["Cr", -10.05, -4.46, 2.23], ["Cr", -12.29, -4.46, 2.24], ["Cr", -0.01, -11.17, -3.34], ["Cr", 0.0, -11.18, -1.12], ["Cr", -11.16, -10.04, -4.46], ["Cr", -11.16, -12.29, -4.46], ["Cr", -10.05, -13.4, -2.24], ["Cr", -12.29, -13.4, -2.24], ["Cr", -11.17, -11.17, -2.24], ["Cr", -13.39, -15.63, 1.11], ["Cr", -13.39, -6.7, -5.58], ["Cr", -11.17, -14.51, -0.01], ["Cr", -11.17, -16.76, -0.01], ["Cr", -10.04, -8.93, -6.71], ["Cr", -12.3, -8.94, -6.71]]}, "run_times": ["relaxations with the learned potential PET-MAD, and not DFT, 4 runs (192 atoms): 34 to 51 s each on 4 vCPUs (AMD EPYC).", "PBEsol test for moments, in VASP, 4 runs (192 atoms): 2,131 to 3,208 s each on 32 vCPUs (AMD EPYC, Intel Xeon).", "PBEsol relaxation, in VASP, 4 runs (192 atoms): 1,530 to 3,790 s each on 32 vCPUs (AMD EPYC, Intel Xeon).", "r²SCAN single point with optical matrix elements, in VASP, 6 runs (192 atoms): 3,577 to 6,207 s each on 32 vCPUs (AMD EPYC, Intel Xeon).", "PBEsol single point with optical matrix elements, in VASP, 6 runs (192 atoms): 2,511 to 5,220 s each on 32 vCPUs (AMD EPYC, Intel Xeon).", "LDA single point with optical matrix elements, in VASP, 6 runs (192 atoms): 2,154 to 3,930 s each on 32 vCPUs (AMD EPYC, Intel Xeon)."]}